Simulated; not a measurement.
{"formula": "YRuAsO", "space_group": "P4/nmm", "property": "Bader charges", "method": {"name": "r²SCAN, with Bader's analysis of the density", "program": "our DFT code", "known_error": "In our tests on over 100 crystals, our DFT code's and VASP's mean charges of an element differed by 0.01 e in the median, and by about 0.3 e at most, in perchlorates, where our DFT code's match a calculation with all the electrons."}, "notes": ["A Bader charge is not an oxidation state: in a salt it's usually smaller, and in an alloy it also counts how the atoms share the space.", "Our own script averages the atoms' charges, and gives any maximum of the density on a bond between two like atoms of a non-metal or metalloid to those atoms.", "Electrons between the atoms, as in an electride, count as an atom's unless the density has a maximum there."], "values": {"mean_charges_e": {"Y": 2.14, "Ru": -0.24, "As": -0.47, "O": -1.43}, "mean_basin_volumes_Å3": {"Y": 13.6, "Ru": 17.9, "As": 20.8, "O": 13.2}}, "structure": {"origin_choice": 2, "cell": {"a": 4.022, "c": 8.077}, "sites": [["Y", "2c", 0.25, 0.25, 0.3713], ["Ru", "2a", 0.75, 0.25, 0], ["As", "2c", 0.25, 0.25, 0.8352], ["O", "2b", 0.75, 0.25, 0.5]], "relaxed_in": "r²SCAN", "starting_structure": "a calculated one, made by putting other elements into a structure from the Materials Project or the Crystallography Open Database and relaxing it with the learned potential PET-OMat"}, "ground_state": {"method": "r²SCAN", "program": "our DFT code", "energy_above_hull_meV_per_atom": 0, "magnetic_order": "none"}, "run_times": {"this_property": ["Our DFT code, r²SCAN single point with Bader charges (8 atoms, 648 k-points): 23 s on 4 vCPUs (AMD EPYC)."]}}